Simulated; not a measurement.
{"formula": "ZrNBr", "space_group": "Pmmn", "property": "refractive index and optical absorption", "method": {"name": "r²SCAN+rVV10 by independent particles, moved to HSE06's gap, without excitons, local fields, phonons or spin–orbit coupling", "program": "dft", "known_error": "In our tests on 54 crystals with direct gaps over 1.2 eV, it missed the refractive index measured below the gap by 3% on average, while Abbe numbers were about a quarter too high, and absorption near the edge was often only half the measured."}, "notes": ["Local fields would lower the index and the absorption most for light polarised perpendicular to its layers. In our tests on four layered semiconductors, that index less the one within the layers was 0.2 to 0.6 too high, so a large birefringence may be half the real one, and a small one many times too small or of the wrong sign.", "The onsets share the error of HSE06's gap. In our tests on 150 semiconductors to which it gave 1 to 4 eV, HSE06 missed the measured gap by 0.3 eV on average, and was up to about 1 eV too narrow in ionic ones.", "The remaining notes are on the crystal's structure and ground state.", "A real form can lie above another if it is made at high pressure or temperature. DFT can also misrank two forms, as r²SCAN puts rutile above anatase, and hcp Co above bcc.", "The gap in r²SCAN+rVV10 is typically 20 to 30% too narrow, by our tests."], "values": {"refractive_index_at_long_wavelengths": 2.29, "electronic_permittivity": 5.22, "refractive_index_at_589_nm": 2.4, "refractive_index_at_589_nm_by_polarisation": {"along a": 2.55, "along b": 2.42, "along c": 2.2}, "birefringence_at_long_wavelengths": 0.275, "birefringence_at_589_nm": 0.351, "abbe_number": 14, "onset_of_direct_absorption_at_1_per_μm_eV": 2.89, "onset_above_band_gap_eV": 0.0, "onset_of_direct_absorption_at_10_per_μm_eV": 4.32, "direct_absorption_at_589_nm_per_μm": 0, "efficiency_of_an_ideal_solar_cell_0.5_μm_thick_by_direct_absorption_percent": 5.8}, "structure": {"origin_choice": 2, "cell": {"a": 3.611, "b": 4.103, "c": 8.701}, "sites": [["Zr", "2a", 0.25, 0.25, 0.1017], ["N", "2b", 0.25, 0.75, 0.032], ["Br", "2b", 0.25, 0.75, 0.6586]], "relaxed_in": "r²SCAN+rVV10", "starting_structure": "a measured one from the Crystallography Open Database"}, "ground_state": {"method": "r²SCAN+rVV10", "program": "dft", "energy_above_hull_meV_per_atom": 43, "magnetic_order": "none"}, "notes_on_the_results": {"notes": ["Every transition is moved up by 0.67 eV, which makes the least direct gap 2.88 eV, as in HSE06. That is also its band gap.", "The transition across r²SCAN+rVV10's least direct gap, at Γ, is allowed: its Kane energy 2|p|²/m is 1.66 eV, as a mean over polarisations (5.0 along a, 0.00 along b and 0.00 along c).", "Some polarisation reaches 1 per μm at 2.88 eV, and at 4.65 eV all of them do, a spread of 1.76 eV. By axis, it is first reached at 2.88 eV along a, 3.36 eV along b and 4.65 eV along c.", "Up to 10 eV, the mean ε₂, smoothed by 0.1 eV, has peaks of 9.6 at 5.2 eV and 7.2 at 8.9 eV.", "Sunlight (AM1.5G) offers 2.5 mA/cm² above the band gap of 2.88 eV, of which a film 500 nm thick on a mirror, with no reflection at its front, absorbs 2.5. With only the radiative loss of a perfect absorber with that gap, a film's efficiency would be 5.8%.", "The remaining notes are on the crystal's structure and ground state.", "The crystal lies 43 meV per atom above another structure of this formula, one from the Materials Project in space group R-3m."]}, "run_times": {"this_property": ["HSE06 single point with band energies (6 atoms, 108 k-points, bands at 2 k-points): 11 s on 16 vCPUs (AMD EPYC).", "r²SCAN+rVV10 single point with independent-particle optics (6 atoms, 144 k-points, 72-point k-mesh for the optics, 60 bands, k·p interpolation between the k-points): 36 s on 4 vCPUs (AMD EPYC).", "r²SCAN+rVV10 single point with independent-particle optics (6 atoms, 144 k-points, 1 k-point for the optics, 21 empty bands): 11 s on 4 vCPUs (AMD EPYC).", "Together these used 6.1 vCPU-minutes."]}}